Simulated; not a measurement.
{"material": "amorphous Sc₀.₈Zn₀.₂O₁.₄ on GaN", "family": "amorphous insulators on GaN and silicon carbide", "design": {"channel": "GaN", "host": "Sc", "guest": "Zn", "share": 0.2, "nitrogen": 0}, "what": "one periodic stack of amorphous Sc₀.₈Zn₀.₂O₁.₄ and GaN(0001), with two interfaces", "formula": "Ga120Sc40Zn10H18N120O79", "method": "Quenched from the melt with the learned potential PET-MAD, and partly relaxed in r²SCAN with the channel's inner planes held. The barriers use this stack's line-up, HSE06 edges for the channel, and dielectric-dependent PBE0 edges for the vibrating glass. The channel is two mirrored halves, whose backs are capped with hydrogen and face each other across a gap.", "check_against_measurements": {"summary": "Barriers for holes were compared with 18 photoemission values from three groups, mostly of simple oxides on GaN. A change of insulator within one group's values was 0.63 eV off, against 1.03 eV for predicting no change, but among the metal oxides alone it was hardly better than predicting no change. Barriers for electrons failed the same check (1.6 eV off, no better than no change), and oxynitrides, the interface's own dipole and the other properties are unchecked.", "properties": {"barrier for holes": {"bar": "missed, with an error in a change of 0.63 eV, where 0.5 was allowed and predicting no change gives 1.03", "least_change_taken_as_resolved": "0.65 eV"}}, "failed": {"barrier for electrons": "an error in a change of 1.63 eV, against a bar of 0.50 and 1.60 for predicting no change"}}, "known_limit": "Against 12 measured cases on GaN and SiC, ten of this method's conduction edges were within about 0.8 eV, as often high as low. MgO's was about 3 eV too low, and that of an oxide of Al and Ti 1.5 eV too high. So a change in the barrier for electrons between insulators was no better than predicting none.", "caveats": ["By our own rule, a cell is partly crystallised if its cations' strongest Bragg peak is over half a perfect crystal's. Glassy ones have 0.15 to 0.4 of it, and some lie between.", "The hybrid's gaps of these glasses can miss those of real films by about 2 eV either way. Silica's is 9.9 eV against a measured 8.9 (Afanas'ev and Stesmans, 2000), and MgO's barriers on GaN are 2.3 eV for holes and 0.1 for electrons, against a measured 1.2 and 2.8 (Supardan and colleagues, 2019)."], "quench_ps": 14.1, "partly_crystallised": false, "strongest_bragg_peak_of_the_cations": 0.288, "barriers_ev": {"electrons": 1.019, "holes": 1.282}, "r2scan_gap_at_one_k_point_ev": 2.311, "largest_force_left_ev_angstrom": 0.067, "structure_from_learned_potential": {"lattice_angstrom": [[9.567, 5.524, 0.0], [-9.567, 5.524, 0.0], [0.0, 0.0, 46.836]], "sites_fractional": [["Ga", 0.0083, 0.5061, 0.5993], ["Ga", 0.1761, 0.8381, 0.5987], ["Ga", 0.0082, 0.0043, 0.5998], ["Ga", 0.1749, 0.3374, 0.5983], ["Ga", 0.3415, 0.6728, 0.5992], ["Ga", 0.342, 0.1722, 0.5992], ["Ga", 0.5079, 0.505, 0.5992], ["Ga", 0.6724, 0.8382, 0.5989], ["Ga", 0.5086, 0.0049, 0.5986], ["Ga", 0.6771, 0.3396, 0.5981], ["Ga", 0.842, 0.6731, 0.5989], ["Ga", 0.8422, 0.1721, 0.5986], ["N", 0.1743, 0.6702, 0.5852], ["N", 0.342, 0.0061, 0.5855], ["N", 0.1745, 0.1709, 0.5852], ["N", 0.3411, 0.5056, 0.5855], ["N", 0.5058, 0.8377, 0.5849], ["N", 0.5084, 0.3386, 0.5855], ["N", 0.6742, 0.6712, 0.5854], ["N", 0.8409, 0.0041, 0.5859], ["N", 0.6743, 0.1714, 0.5849], ["N", 0.8424, 0.5067, 0.5853], ["N", 0.008, 0.8378, 0.5854], ["N", 0.0086, 0.3397, 0.5852], ["Ga", 0.1676, 0.6669, 0.5437], ["Ga", 0.3344, 0.0009, 0.5438], ["Ga", 0.1675, 0.1669, 0.5437], ["Ga", 0.3344, 0.5009, 0.5438], ["Ga", 0.5005, 0.8337, 0.5435], ["Ga", 0.5008, 0.3339, 0.5438], ["Ga", 0.6676, 0.6671, 0.5438], ["Ga", 0.8345, 0.0004, 0.544], ["Ga", 0.6675, 0.1671, 0.5435], ["Ga", 0.8347, 0.5011, 0.5436], ["Ga", 0.001, 0.834, 0.5438], ["Ga", 0.0011, 0.3344, 0.5436], ["N", 0.0, 0.5, 0.5299], ["N", 0.1667, 0.8333, 0.5299], ["N", 0.0, 0.0, 0.5299], ["N", 0.1667, 0.3333, 0.5299], ["N", 0.3333, 0.6667, 0.5299], ["N", 0.3333, 0.1667, 0.5299], ["N", 0.5, 0.5, 0.5299], ["N", 0.6667, 0.8333, 0.5299], ["N", 0.5, 0.0, 0.5299], ["N", 0.6667, 0.3333, 0.5299], ["N", 0.8333, 0.6667, 0.5299], ["N", 0.8333, 0.1667, 0.5299], ["Ga", 0.0, 0.5, 0.4882], ["Ga", 0.1667, 0.8333, 0.4882], ["Ga", 0.0, 0.0, 0.4882], ["Ga", 0.1667, 0.3333, 0.4882], ["Ga", 0.3333, 0.6667, 0.4882], ["Ga", 0.3333, 0.1667, 0.4882], ["Ga", 0.5, 0.5, 0.4882], ["Ga", 0.6667, 0.8333, 0.4882], ["Ga", 0.5, 0.0, 0.4882], ["Ga", 0.6667, 0.3333, 0.4882], ["Ga", 0.8333, 0.6667, 0.4882], ["Ga", 0.8333, 0.1667, 0.4882], ["N", 0.1667, 0.6667, 0.4745], ["N", 0.3333, 1.0, 0.4745], ["N", 0.1667, 0.1667, 0.4745], ["N", 0.3333, 0.5, 0.4745], ["N", 0.5, 0.8333, 0.4745], ["N", 0.5, 0.3333, 0.4745], ["N", 0.6667, 0.6667, 0.4745], ["N", 0.8333, 1.0, 0.4745], ["N", 0.6667, 0.1667, 0.4745], ["N", 0.8333, 0.5, 0.4745], ["N", 0.0, 0.8333, 0.4745], ["N", 1.0, 0.3333, 0.4745], ["Ga", 0.1667, 0.6667, 0.4327], ["Ga", 0.3333, 1.0, 0.4327], ["Ga", 0.1667, 0.1667, 0.4327], ["Ga", 0.3333, 0.5, 0.4327], ["Ga", 0.5, 0.8333, 0.4327], ["Ga", 0.5, 0.3333, 0.4327], ["Ga", 0.6667, 0.6667, 0.4327], ["Ga", 0.8333, 1.0, 0.4327], ["Ga", 0.6667, 0.1667, 0.4327], ["Ga", 0.8333, 0.5, 0.4327], ["Ga", 0.0, 0.8333, 0.4327], ["Ga", 1.0, 0.3333, 0.4327], ["N", 0.0, 0.5, 0.419], ["N", 0.1667, 0.8333, 0.419], ["N", 0.0, 0.0, 0.419], ["N", 0.1667, 0.3333, 0.419], ["N", 0.3333, 0.6667, 0.419], ["N", 0.3333, 0.1667, 0.419], ["N", 0.5, 0.5, 0.419], ["N", 0.6667, 0.8333, 0.419], ["N", 0.5, 0.0, 0.419], ["N", 0.6667, 0.3333, 0.419], ["N", 0.8333, 0.6667, 0.419], ["N", 0.8333, 0.1667, 0.419], ["Ga", 0.0, 0.5, 0.3773], ["Ga", 0.1667, 0.8333, 0.3773], ["Ga", 0.0, 0.0, 0.3773], ["Ga", 0.1667, 0.3333, 0.3773], ["Ga", 0.3333, 0.6667, 0.3773], ["Ga", 0.3333, 0.1667, 0.3773], ["Ga", 0.5, 0.5, 0.3773], ["Ga", 0.6667, 0.8333, 0.3773], ["Ga", 0.5, 0.0, 0.3773], ["Ga", 0.6667, 0.3333, 0.3773], ["Ga", 0.8333, 0.6667, 0.3773], ["Ga", 0.8333, 0.1667, 0.3773], ["N", 0.1667, 0.6667, 0.3636], ["N", 0.3333, 1.0, 0.3636], ["N", 0.1667, 0.1667, 0.3636], ["N", 0.3333, 0.5, 0.3636], ["N", 0.5, 0.8333, 0.3636], ["N", 0.5, 0.3333, 0.3636], ["N", 0.6667, 0.6667, 0.3636], ["N", 0.8333, 1.0, 0.3636], ["N", 0.6667, 0.1667, 0.3636], ["N", 0.8333, 0.5, 0.3636], ["N", 0.0, 0.8333, 0.3636], ["N", 1.0, 0.3333, 0.3636], ["H", 0.3333, 1.0, 0.3418], ["H", 0.1667, 0.1667, 0.3418], ["H", 0.3333, 0.5, 0.3418], ["H", 0.5, 0.8333, 0.3418], ["H", 0.6667, 0.6667, 0.3418], ["H", 0.6667, 0.1667, 0.3418], ["H", 0.8333, 0.5, 0.3418], ["H", 0.0, 0.8333, 0.3418], ["H", 1.0, 0.3333, 0.3418], ["Ga", 0.9964, 0.497, 0.001], ["Ga", 0.1632, 0.8302, 0.9996], ["Ga", 0.9966, 0.9963, 0.0003], ["Ga", 0.1677, 0.3314, 0.0003], ["Ga", 0.3292, 0.6624, 0.0006], ["Ga", 0.332, 0.165, 0.9999], ["Ga", 0.499, 0.498, 0.9981], ["Ga", 0.6608, 0.8288, 0.9993], ["Ga", 0.4976, 0.9983, 0.9992], ["Ga", 0.6659, 0.3309, 0.0007], ["Ga", 0.8279, 0.6611, 0.9993], ["Ga", 0.8274, 0.1576, 0.0002], ["N", 0.1636, 0.6637, 0.0138], ["N", 0.3305, 0.9969, 0.0131], ["N", 0.1645, 0.1635, 0.0135], ["N", 0.3315, 0.4979, 0.0138], ["N", 0.4952, 0.831, 0.0134], ["N", 0.4984, 0.3318, 0.0135], ["N", 0.6639, 0.6646, 0.0131], ["N", 0.8292, 0.9934, 0.0139], ["N", 0.6639, 0.1623, 0.0137], ["N", 0.8311, 0.4976, 0.0142], ["N", 0.996, 0.8292, 0.0135], ["N", 0.9972, 0.3284, 0.0131], ["Ga", 0.1666, 0.6666, 0.0554], ["Ga", 0.3332, 0.9996, 0.055], ["Ga", 0.1666, 0.1662, 0.0553], ["Ga", 0.3336, 0.4998, 0.0553], ["Ga", 0.4997, 0.8334, 0.0552], ["Ga", 0.4998, 0.3337, 0.0551], ["Ga", 0.6663, 0.6664, 0.0548], ["Ga", 0.8327, 0.9988, 0.0554], ["Ga", 0.6663, 0.166, 0.0554], ["Ga", 0.8331, 0.5001, 0.0556], ["Ga", 0.9994, 0.8325, 0.0551], ["Ga", 0.9998, 0.3326, 0.0551], ["N", 0.0, 0.5, 0.0691], ["N", 0.1667, 0.8333, 0.0691], ["N", 0.0, 0.0, 0.0691], ["N", 0.1667, 0.3333, 0.0691], ["N", 0.3333, 0.6667, 0.0691], ["N", 0.3333, 0.1667, 0.0691], ["N", 0.5, 0.5, 0.0691], ["N", 0.6667, 0.8333, 0.0691], ["N", 0.5, 0.0, 0.0691], ["N", 0.6667, 0.3333, 0.0691], ["N", 0.8333, 0.6667, 0.0691], ["N", 0.8333, 0.1667, 0.0691], ["Ga", 0.0, 0.5, 0.1109], ["Ga", 0.1667, 0.8333, 0.1109], ["Ga", 0.0, 0.0, 0.1109], ["Ga", 0.1667, 0.3333, 0.1109], ["Ga", 0.3333, 0.6667, 0.1109], ["Ga", 0.3333, 0.1667, 0.1109], ["Ga", 0.5, 0.5, 0.1109], ["Ga", 0.6667, 0.8333, 0.1109], ["Ga", 0.5, 0.0, 0.1109], ["Ga", 0.6667, 0.3333, 0.1109], ["Ga", 0.8333, 0.6667, 0.1109], ["Ga", 0.8333, 0.1667, 0.1109], ["N", 0.1667, 0.6667, 0.1246], ["N", 0.3333, 1.0, 0.1246], ["N", 0.1667, 0.1667, 0.1246], ["N", 0.3333, 0.5, 0.1246], ["N", 0.5, 0.8333, 0.1246], ["N", 0.5, 0.3333, 0.1246], ["N", 0.6667, 0.6667, 0.1246], ["N", 0.8333, 1.0, 0.1246], ["N", 0.6667, 0.1667, 0.1246], ["N", 0.8333, 0.5, 0.1246], ["N", 0.0, 0.8333, 0.1246], ["N", 1.0, 0.3333, 0.1246], ["Ga", 0.1667, 0.6667, 0.1664], ["Ga", 0.3333, 1.0, 0.1664], ["Ga", 0.1667, 0.1667, 0.1664], ["Ga", 0.3333, 0.5, 0.1664], ["Ga", 0.5, 0.8333, 0.1664], ["Ga", 0.5, 0.3333, 0.1664], ["Ga", 0.6667, 0.6667, 0.1664], ["Ga", 0.8333, 1.0, 0.1664], ["Ga", 0.6667, 0.1667, 0.1664], ["Ga", 0.8333, 0.5, 0.1664], ["Ga", 0.0, 0.8333, 0.1664], ["Ga", 1.0, 0.3333, 0.1664], ["N", 0.0, 0.5, 0.18], ["N", 0.1667, 0.8333, 0.18], ["N", 0.0, 0.0, 0.18], ["N", 0.1667, 0.3333, 0.18], ["N", 0.3333, 0.6667, 0.18], ["N", 0.3333, 0.1667, 0.18], ["N", 0.5, 0.5, 0.18], ["N", 0.6667, 0.8333, 0.18], ["N", 0.5, 0.0, 0.18], ["N", 0.6667, 0.3333, 0.18], ["N", 0.8333, 0.6667, 0.18], ["N", 0.8333, 0.1667, 0.18], ["Ga", 0.0, 0.5, 0.2218], ["Ga", 0.1667, 0.8333, 0.2218], ["Ga", 0.0, 0.0, 0.2218], ["Ga", 0.1667, 0.3333, 0.2218], ["Ga", 0.3333, 0.6667, 0.2218], ["Ga", 0.3333, 0.1667, 0.2218], ["Ga", 0.5, 0.5, 0.2218], ["Ga", 0.6667, 0.8333, 0.2218], ["Ga", 0.5, 0.0, 0.2218], ["Ga", 0.6667, 0.3333, 0.2218], ["Ga", 0.8333, 0.6667, 0.2218], ["Ga", 0.8333, 0.1667, 0.2218], ["N", 0.1667, 0.6667, 0.2355], ["N", 0.3333, 1.0, 0.2355], ["N", 0.1667, 0.1667, 0.2355], ["N", 0.3333, 0.5, 0.2355], ["N", 0.5, 0.8333, 0.2355], ["N", 0.5, 0.3333, 0.2355], ["N", 0.6667, 0.6667, 0.2355], ["N", 0.8333, 1.0, 0.2355], ["N", 0.6667, 0.1667, 0.2355], ["N", 0.8333, 0.5, 0.2355], ["N", 0.0, 0.8333, 0.2355], ["N", 1.0, 0.3333, 0.2355], ["H", 0.3333, 1.0, 0.2573], ["H", 0.1667, 0.1667, 0.2573], ["H", 0.3333, 0.5, 0.2573], ["H", 0.5, 0.8333, 0.2573], ["H", 0.6667, 0.6667, 0.2573], ["H", 0.6667, 0.1667, 0.2573], ["H", 0.8333, 0.5, 0.2573], ["H", 0.0, 0.8333, 0.2573], ["H", 1.0, 0.3333, 0.2573], ["Sc", 0.1881, 0.6807, 0.6653], ["O", 0.738, 0.4059, 0.8161], ["O", 0.3006, 0.8091, 0.9088], ["Sc", 0.203, 0.1706, 0.83], ["O", 0.7882, 0.8299, 0.6929], ["O", 0.1898, 0.0032, 0.6845], ["O", 0.0809, 0.4198, 0.798], ["O", 0.5272, 0.0104, 0.6383], ["O", 0.0179, 0.6271, 0.8095], ["Sc", 0.3464, 0.5077, 0.6624], ["O", 0.8186, 0.2114, 0.8024], ["O", 0.7979, 0.8916, 0.7466], ["Sc", 0.3056, 0.1202, 0.7627], ["Sc", 0.9363, 0.415, 0.8256], ["Sc", 0.8647, 0.386, 0.7291], ["Sc", 0.5474, 0.4336, 0.8297], ["O", 0.4849, 0.5037, 0.96], ["O", 0.8488, 0.6809, 0.6392], ["O", 0.1219, 0.9659, 0.7441], ["Sc", 0.6227, 0.7384, 0.878], ["Sc", 0.6906, 0.1814, 0.6606], ["Zn", 0.753, 0.3019, 0.8841], ["Sc", 0.9748, 0.9636, 0.7681], ["O", 0.5022, 0.001, 0.7978], ["O", 0.9849, 0.6575, 0.9156], ["O", 0.4945, 0.0042, 0.9586], ["Zn", 0.5288, 0.3379, 0.6574], ["O", 0.6508, 0.3605, 0.9057], ["O", 0.1923, 0.8366, 0.6376], ["O", 0.6698, 0.3259, 0.9615], ["O", 0.6474, 0.5971, 0.801], ["O", 0.3134, 0.6927, 0.7942], ["O", 0.5314, 0.8707, 0.7368], ["Sc", 0.8194, 0.4815, 0.9357], ["O", 0.3335, 0.1626, 0.9601], ["O", 0.1818, 0.3385, 0.6382], ["O", 0.2875, 0.2941, 0.7499], ["Zn", 0.7566, 0.7799, 0.8182], ["O", 0.3191, 0.3315, 0.9109], ["Sc", 0.1824, 0.1597, 0.6633], ["O", 0.5115, 0.6722, 0.6853], ["O", 0.4704, 0.7445, 0.8522], ["O", 0.0345, 0.0076, 0.6384], ["O", 0.323, 0.6649, 0.96], ["O", 0.0161, 0.1779, 0.912], ["O", 0.4994, 0.2869, 0.7806], ["O", 0.6871, 0.0276, 0.6897], ["Sc", 0.8323, 0.59, 0.7914], ["O", 0.2202, 0.0341, 0.8007], ["Sc", 0.636, 0.2048, 0.7892], ["Sc", 0.0509, 0.3429, 0.8821], ["O", 0.8555, 0.3566, 0.6859], ["Sc", 0.1196, 0.8518, 0.8228], ["O", 0.3495, 0.8527, 0.6861], ["Zn", 0.821, 0.9722, 0.9418], ["O", 0.1103, 0.9714, 0.8538], ["O", 0.7051, 0.2134, 0.7462], ["O", 0.5107, 0.506, 0.6389], ["Sc", 0.3001, 0.6729, 0.8786], ["O", 0.3853, 0.0174, 0.7411], ["O", 0.2046, 0.7417, 0.7459], ["O", 0.1799, 0.4978, 0.684], ["Sc", 0.5008, 0.1734, 0.9409], ["Sc", 0.8547, 0.5262, 0.665], ["O", 0.3565, 0.1827, 0.6392], ["O", 0.0156, 0.114, 0.7993], ["Sc", 0.9762, 0.0086, 0.8822], ["O", 0.3533, 0.4103, 0.8118], ["O", 0.9917, 0.4867, 0.961], ["Zn", 0.3585, 0.0163, 0.6618], ["Sc", 0.687, 0.69, 0.6621], ["Sc", 0.0169, 0.3422, 0.6611], ["Sc", 0.4655, 0.3273, 0.8884], ["Sc", 0.8667, 0.0227, 0.7075], ["O", 0.3275, 0.3477, 0.6896], ["O", 0.171, 0.3287, 0.9599], ["O", 0.1421, 0.8091, 0.9604], ["O", 0.9269, 0.8059, 0.7988], ["O", 0.6714, 0.5032, 0.6836], ["O", 0.9974, 0.9917, 0.9603], ["Zn", 0.0375, 0.8488, 0.658], ["Sc", 0.1761, 0.163, 0.9358], ["O", 0.6564, 0.8255, 0.6378], ["O", 0.4715, 0.6896, 0.9079], ["O", 0.8968, 0.5332, 0.757], ["O", 0.8345, 0.1422, 0.961], ["O", 0.828, 0.6468, 0.9598], ["Zn", 0.268, 0.5259, 0.8191], ["Sc", 0.1452, 0.6542, 0.9357], ["O", 0.0298, 0.6933, 0.6862], ["O", 0.0597, 0.1893, 0.8556], ["O", 0.533, 0.1699, 0.6857], ["O", 0.8543, 0.1975, 0.6374], ["Sc", 0.1904, 0.8719, 0.717], ["O", 0.3989, 0.2543, 0.8491], ["Sc", 0.3953, 0.8536, 0.7653], ["O", 0.7876, 0.9084, 0.8473], ["Sc", 0.52, 0.848, 0.6642], ["O", 0.4103, 0.1208, 0.9013], ["O", 0.0157, 0.5158, 0.6395], ["O", 0.263, 0.8369, 0.8504], ["Sc", 0.4493, 0.4365, 0.773], ["O", 0.8017, 0.8709, 0.9046], ["O", 0.6955, 0.3504, 0.6378], ["Sc", 0.9846, 0.3064, 0.943], ["Sc", 0.5585, 0.061, 0.7183], ["Zn", 0.8779, 0.1056, 0.8316], ["O", 0.5451, 0.5659, 0.7404], ["Zn", 0.5091, 0.4568, 0.7073], ["Sc", 0.9856, 0.8123, 0.9391], ["O", 0.5836, 0.5396, 0.866], ["O", 0.9006, 0.3581, 0.9116], ["O", 0.6435, 0.8451, 0.9603], ["O", 0.109, 0.9806, 0.91], ["Sc", 0.4779, 0.8277, 0.9397], ["Sc", 0.9762, 0.2427, 0.7759], ["Sc", 0.348, 0.4995, 0.9351], ["Zn", 0.4208, 0.8511, 0.8265], ["Sc", 0.2512, 0.9461, 0.8869], ["O", 0.183, 0.511, 0.9104], ["Sc", 0.6246, 0.7601, 0.7258], ["Sc", 0.1056, 0.5846, 0.7721], ["O", 0.3485, 0.6781, 0.6395], ["Sc", 0.1587, 0.3164, 0.7203], ["O", 0.0349, 0.1923, 0.6867], ["O", 0.0459, 0.4031, 0.7421], ["O", 0.1496, 0.5061, 0.853], ["O", 0.864, 0.2749, 0.8578], ["O", 0.9976, 0.1444, 0.7408]]}, "structure_after_r2scan": {"lattice_angstrom": [[9.567, 5.524, 0.0], [-9.567, 5.524, 0.0], [0.0, 0.0, 46.836]], "sites_fractional": [["Ga", 0.0047, 0.5043, 0.5993], ["Ga", 0.1723, 0.8357, 0.5988], ["Ga", 0.0043, 0.0023, 0.5996], ["Ga", 0.1708, 0.3351, 0.5984], ["Ga", 0.3373, 0.6704, 0.5994], ["Ga", 0.3381, 0.1701, 0.5993], ["Ga", 0.504, 0.5028, 0.5993], ["Ga", 0.6686, 0.8358, 0.599], ["Ga", 0.5047, 0.0028, 0.5986], ["Ga", 0.6732, 0.3373, 0.5982], ["Ga", 0.8381, 0.6713, 0.599], ["Ga", 0.8377, 0.1695, 0.5987], ["N", 0.1709, 0.6683, 0.5853], ["N", 0.3382, 0.0039, 0.5855], ["N", 0.1712, 0.1691, 0.5853], ["N", 0.3376, 0.5036, 0.5858], ["N", 0.5021, 0.8355, 0.5851], ["N", 0.5049, 0.3366, 0.5856], ["N", 0.6706, 0.6692, 0.5856], ["N", 0.837, 0.002, 0.5859], ["N", 0.6707, 0.1695, 0.585], ["N", 0.839, 0.505, 0.5855], ["N", 0.0046, 0.8358, 0.5854], ["N", 0.0047, 0.3376, 0.5854], ["Ga", 0.1673, 0.6667, 0.5437], ["Ga", 0.334, 0.0007, 0.5438], ["Ga", 0.1672, 0.1668, 0.5437], ["Ga", 0.334, 0.5007, 0.5439], ["Ga", 0.5001, 0.8335, 0.5436], ["Ga", 0.5004, 0.3337, 0.5438], ["Ga", 0.6672, 0.6669, 0.5438], ["Ga", 0.8339, 0.0002, 0.544], ["Ga", 0.6671, 0.1669, 0.5435], ["Ga", 0.8344, 0.501, 0.5437], ["Ga", 0.0006, 0.8337, 0.5438], ["Ga", 0.0007, 0.3342, 0.5438], ["N", 0.0, 0.5, 0.5299], ["N", 0.1667, 0.8333, 0.5299], ["N", 0.0, 0.0, 0.5299], ["N", 0.1667, 0.3333, 0.5299], ["N", 0.3333, 0.6667, 0.5299], ["N", 0.3333, 0.1667, 0.5299], ["N", 0.5, 0.5, 0.5299], ["N", 0.6667, 0.8333, 0.5299], ["N", 0.5, 0.0, 0.5299], ["N", 0.6667, 0.3333, 0.5299], ["N", 0.8333, 0.6667, 0.5299], ["N", 0.8333, 0.1667, 0.5299], ["Ga", 0.0, 0.5, 0.4882], ["Ga", 0.1667, 0.8333, 0.4882], ["Ga", 0.0, 0.0, 0.4882], ["Ga", 0.1667, 0.3333, 0.4882], ["Ga", 0.3333, 0.6667, 0.4882], ["Ga", 0.3333, 0.1667, 0.4882], ["Ga", 0.5, 0.5, 0.4882], ["Ga", 0.6667, 0.8333, 0.4882], ["Ga", 0.5, 0.0, 0.4882], ["Ga", 0.6667, 0.3333, 0.4882], ["Ga", 0.8333, 0.6667, 0.4882], ["Ga", 0.8333, 0.1667, 0.4882], ["N", 0.1667, 0.6667, 0.4745], ["N", 0.3333, 1.0, 0.4745], ["N", 0.1667, 0.1667, 0.4745], ["N", 0.3333, 0.5, 0.4745], ["N", 0.5, 0.8333, 0.4745], ["N", 0.5, 0.3333, 0.4745], ["N", 0.6667, 0.6667, 0.4745], ["N", 0.8333, 1.0, 0.4745], ["N", 0.6667, 0.1667, 0.4745], ["N", 0.8333, 0.5, 0.4745], ["N", 0.0, 0.8333, 0.4745], ["N", 1.0, 0.3333, 0.4745], ["Ga", 0.1667, 0.6667, 0.4327], ["Ga", 0.3333, 1.0, 0.4327], ["Ga", 0.1667, 0.1667, 0.4327], ["Ga", 0.3333, 0.5, 0.4327], ["Ga", 0.5, 0.8333, 0.4327], ["Ga", 0.5, 0.3333, 0.4327], ["Ga", 0.6667, 0.6667, 0.4327], ["Ga", 0.8333, 1.0, 0.4327], ["Ga", 0.6667, 0.1667, 0.4327], ["Ga", 0.8333, 0.5, 0.4327], ["Ga", 0.0, 0.8333, 0.4327], ["Ga", 1.0, 0.3333, 0.4327], ["N", 0.0, 0.5, 0.419], ["N", 0.1667, 0.8333, 0.419], ["N", 0.0, 0.0, 0.419], ["N", 0.1667, 0.3333, 0.419], ["N", 0.3333, 0.6667, 0.419], ["N", 0.3333, 0.1667, 0.419], ["N", 0.5, 0.5, 0.419], ["N", 0.6667, 0.8333, 0.419], ["N", 0.5, 0.0, 0.419], ["N", 0.6667, 0.3333, 0.419], ["N", 0.8333, 0.6667, 0.419], ["N", 0.8333, 0.1667, 0.419], ["Ga", 0.0, 0.5, 0.3773], ["Ga", 0.1667, 0.8333, 0.3773], ["Ga", 0.0, 0.0, 0.3773], ["Ga", 0.1667, 0.3333, 0.3773], ["Ga", 0.3333, 0.6667, 0.3773], ["Ga", 0.3333, 0.1667, 0.3773], ["Ga", 0.5, 0.5, 0.3773], ["Ga", 0.6667, 0.8333, 0.3773], ["Ga", 0.5, 0.0, 0.3773], ["Ga", 0.6667, 0.3333, 0.3773], ["Ga", 0.8333, 0.6667, 0.3773], ["Ga", 0.8333, 0.1667, 0.3773], ["N", 0.1667, 0.6667, 0.3636], ["N", 0.3333, 1.0, 0.3636], ["N", 0.1667, 0.1667, 0.3636], ["N", 0.3333, 0.5, 0.3636], ["N", 0.5, 0.8333, 0.3636], ["N", 0.5, 0.3333, 0.3636], ["N", 0.6667, 0.6667, 0.3636], ["N", 0.8333, 1.0, 0.3636], ["N", 0.6667, 0.1667, 0.3636], ["N", 0.8333, 0.5, 0.3636], ["N", 0.0, 0.8333, 0.3636], ["N", 1.0, 0.3333, 0.3636], ["H", 0.3333, 1.0, 0.3418], ["H", 0.1667, 0.1667, 0.3418], ["H", 0.3333, 0.5, 0.3418], ["H", 0.5, 0.8333, 0.3418], ["H", 0.6667, 0.6667, 0.3418], ["H", 0.6667, 0.1667, 0.3418], ["H", 0.8333, 0.5, 0.3418], ["H", 0.0, 0.8333, 0.3418], ["H", 1.0, 0.3333, 0.3418], ["Ga", 0.9949, 0.4975, 0.0013], ["Ga", 0.1617, 0.8307, 0.9998], ["Ga", 0.9948, 0.9966, 0.0003], ["Ga", 0.1662, 0.3316, 0.0004], ["Ga", 0.3281, 0.6633, 0.0006], ["Ga", 0.3303, 0.1654, 0.9999], ["Ga", 0.4974, 0.4989, 0.9985], ["Ga", 0.6596, 0.8298, 0.9993], ["Ga", 0.4966, 0.999, 0.9989], ["Ga", 0.6637, 0.3308, 0.001], ["Ga", 0.8265, 0.6616, 0.9997], ["Ga", 0.8271, 0.1592, 0.0003], ["N", 0.1626, 0.6644, 0.0138], ["N", 0.3298, 0.9976, 0.0131], ["N", 0.1631, 0.1635, 0.0135], ["N", 0.33, 0.4986, 0.0139], ["N", 0.4942, 0.8319, 0.0133], ["N", 0.4966, 0.3321, 0.0136], ["N", 0.6627, 0.6657, 0.0132], ["N", 0.8281, 0.9941, 0.0139], ["N", 0.6628, 0.1625, 0.0137], ["N", 0.8294, 0.4976, 0.0143], ["N", 0.995, 0.83, 0.0136], ["N", 0.9966, 0.3294, 0.0133], ["Ga", 0.1665, 0.6667, 0.0554], ["Ga", 0.3332, 0.9997, 0.055], ["Ga", 0.1664, 0.1662, 0.0553], ["Ga", 0.3333, 0.5, 0.0553], ["Ga", 0.4995, 0.8336, 0.0551], ["Ga", 0.4995, 0.3337, 0.0551], ["Ga", 0.6661, 0.6667, 0.0549], ["Ga", 0.8325, 0.9989, 0.0553], ["Ga", 0.666, 0.1659, 0.0553], ["Ga", 0.8328, 0.5, 0.0557], ["Ga", 0.9992, 0.8327, 0.0551], ["Ga", 0.9997, 0.3327, 0.0552], ["N", 0.0, 0.5, 0.0691], ["N", 0.1667, 0.8333, 0.0691], ["N", 0.0, 0.0, 0.0691], ["N", 0.1667, 0.3333, 0.0691], ["N", 0.3333, 0.6667, 0.0691], ["N", 0.3333, 0.1667, 0.0691], ["N", 0.5, 0.5, 0.0691], ["N", 0.6667, 0.8333, 0.0691], ["N", 0.5, 0.0, 0.0691], ["N", 0.6667, 0.3333, 0.0691], ["N", 0.8333, 0.6667, 0.0691], ["N", 0.8333, 0.1667, 0.0691], ["Ga", 0.0, 0.5, 0.1109], ["Ga", 0.1667, 0.8333, 0.1109], ["Ga", 0.0, 0.0, 0.1109], ["Ga", 0.1667, 0.3333, 0.1109], ["Ga", 0.3333, 0.6667, 0.1109], ["Ga", 0.3333, 0.1667, 0.1109], ["Ga", 0.5, 0.5, 0.1109], ["Ga", 0.6667, 0.8333, 0.1109], ["Ga", 0.5, 0.0, 0.1109], ["Ga", 0.6667, 0.3333, 0.1109], ["Ga", 0.8333, 0.6667, 0.1109], ["Ga", 0.8333, 0.1667, 0.1109], ["N", 0.1667, 0.6667, 0.1246], ["N", 0.3333, 1.0, 0.1246], ["N", 0.1667, 0.1667, 0.1246], ["N", 0.3333, 0.5, 0.1246], ["N", 0.5, 0.8333, 0.1246], ["N", 0.5, 0.3333, 0.1246], ["N", 0.6667, 0.6667, 0.1246], ["N", 0.8333, 1.0, 0.1246], ["N", 0.6667, 0.1667, 0.1246], ["N", 0.8333, 0.5, 0.1246], ["N", 0.0, 0.8333, 0.1246], ["N", 1.0, 0.3333, 0.1246], ["Ga", 0.1667, 0.6667, 0.1664], ["Ga", 0.3333, 1.0, 0.1664], ["Ga", 0.1667, 0.1667, 0.1664], ["Ga", 0.3333, 0.5, 0.1664], ["Ga", 0.5, 0.8333, 0.1664], ["Ga", 0.5, 0.3333, 0.1664], ["Ga", 0.6667, 0.6667, 0.1664], ["Ga", 0.8333, 1.0, 0.1664], ["Ga", 0.6667, 0.1667, 0.1664], ["Ga", 0.8333, 0.5, 0.1664], ["Ga", 0.0, 0.8333, 0.1664], ["Ga", 1.0, 0.3333, 0.1664], ["N", 0.0, 0.5, 0.18], ["N", 0.1667, 0.8333, 0.18], ["N", 0.0, 0.0, 0.18], ["N", 0.1667, 0.3333, 0.18], ["N", 0.3333, 0.6667, 0.18], ["N", 0.3333, 0.1667, 0.18], ["N", 0.5, 0.5, 0.18], ["N", 0.6667, 0.8333, 0.18], ["N", 0.5, 0.0, 0.18], ["N", 0.6667, 0.3333, 0.18], ["N", 0.8333, 0.6667, 0.18], ["N", 0.8333, 0.1667, 0.18], ["Ga", 0.0, 0.5, 0.2218], ["Ga", 0.1667, 0.8333, 0.2218], ["Ga", 0.0, 0.0, 0.2218], ["Ga", 0.1667, 0.3333, 0.2218], ["Ga", 0.3333, 0.6667, 0.2218], ["Ga", 0.3333, 0.1667, 0.2218], ["Ga", 0.5, 0.5, 0.2218], ["Ga", 0.6667, 0.8333, 0.2218], ["Ga", 0.5, 0.0, 0.2218], ["Ga", 0.6667, 0.3333, 0.2218], ["Ga", 0.8333, 0.6667, 0.2218], ["Ga", 0.8333, 0.1667, 0.2218], ["N", 0.1667, 0.6667, 0.2355], ["N", 0.3333, 1.0, 0.2355], ["N", 0.1667, 0.1667, 0.2355], ["N", 0.3333, 0.5, 0.2355], ["N", 0.5, 0.8333, 0.2355], ["N", 0.5, 0.3333, 0.2355], ["N", 0.6667, 0.6667, 0.2355], ["N", 0.8333, 1.0, 0.2355], ["N", 0.6667, 0.1667, 0.2355], ["N", 0.8333, 0.5, 0.2355], ["N", 0.0, 0.8333, 0.2355], ["N", 1.0, 0.3333, 0.2355], ["H", 0.3333, 1.0, 0.2573], ["H", 0.1667, 0.1667, 0.2573], ["H", 0.3333, 0.5, 0.2573], ["H", 0.5, 0.8333, 0.2573], ["H", 0.6667, 0.6667, 0.2573], ["H", 0.6667, 0.1667, 0.2573], ["H", 0.8333, 0.5, 0.2573], ["H", 0.0, 0.8333, 0.2573], ["H", 1.0, 0.3333, 0.2573], ["Sc", 0.1793, 0.6758, 0.6657], ["O", 0.7068, 0.3985, 0.8148], ["O", 0.2926, 0.808, 0.9083], ["Sc", 0.1856, 0.1697, 0.8288], ["O", 0.7768, 0.8232, 0.6934], ["O", 0.1789, 0.9977, 0.6841], ["O", 0.0498, 0.4094, 0.7988], ["O", 0.5185, 0.0063, 0.6383], ["O", 0.9887, 0.6183, 0.8095], ["Sc", 0.3377, 0.5023, 0.6625], ["O", 0.7888, 0.2015, 0.8028], ["O", 0.7796, 0.8896, 0.7467], ["Sc", 0.2847, 0.1152, 0.761], ["Sc", 0.8936, 0.4003, 0.8237], ["Sc", 0.8426, 0.3778, 0.7285], ["Sc", 0.5259, 0.4291, 0.8292], ["O", 0.4813, 0.5064, 0.9606], ["O", 0.8413, 0.6776, 0.6394], ["O", 0.1007, 0.9614, 0.7426], ["Sc", 0.6156, 0.7418, 0.8769], ["Sc", 0.6809, 0.1765, 0.6608], ["Zn", 0.7446, 0.3075, 0.885], ["Sc", 0.9575, 0.9622, 0.7678], ["O", 0.4752, 0.9924, 0.7968], ["O", 0.9781, 0.6567, 0.9159], ["O", 0.4906, 0.0043, 0.9584], ["Zn", 0.5205, 0.3339, 0.6573], ["O", 0.6397, 0.3605, 0.9068], ["O", 0.1843, 0.8322, 0.6378], ["O", 0.6632, 0.3244, 0.9619], ["O", 0.6215, 0.5913, 0.7998], ["O", 0.2889, 0.6816, 0.7941], ["O", 0.5087, 0.8581, 0.7371], ["Sc", 0.8131, 0.4805, 0.9366], ["O", 0.3287, 0.1618, 0.9602], ["O", 0.1735, 0.335, 0.6383], ["O", 0.2662, 0.2904, 0.7492], ["Zn", 0.7314, 0.7762, 0.816], ["O", 0.3139, 0.3303, 0.9114], ["Sc", 0.1735, 0.156, 0.6632], ["O", 0.5018, 0.668, 0.6851], ["O", 0.4667, 0.7574, 0.8531], ["O", 0.0257, 0.0045, 0.6383], ["O", 0.3205, 0.6674, 0.9602], ["O", 0.0128, 0.1806, 0.9117], ["O", 0.4765, 0.2779, 0.7784], ["O", 0.6727, 0.019, 0.69], ["Sc", 0.8078, 0.5861, 0.7903], ["O", 0.1948, 0.0316, 0.7991], ["Sc", 0.6079, 0.1937, 0.7875], ["Sc", 0.0415, 0.3437, 0.8816], ["O", 0.8454, 0.3503, 0.6854], ["Sc", 0.0991, 0.8502, 0.8222], ["O", 0.3421, 0.849, 0.6863], ["Zn", 0.8175, 0.9779, 0.9415], ["O", 0.0939, 0.971, 0.8531], ["O", 0.687, 0.2025, 0.7457], ["O", 0.5029, 0.5016, 0.6391], ["Sc", 0.2981, 0.6689, 0.8797], ["O", 0.3646, 0.0082, 0.7405], ["O", 0.1782, 0.736, 0.7469], ["O", 0.1699, 0.491, 0.6846], ["Sc", 0.4952, 0.1734, 0.9404], ["Sc", 0.8459, 0.5207, 0.6645], ["O", 0.3484, 0.1791, 0.6392], ["O", 0.9923, 0.1114, 0.7988], ["Sc", 0.9679, 0.0107, 0.8822], ["O", 0.3292, 0.3975, 0.8107], ["O", 0.9877, 0.4876, 0.9614], ["Zn", 0.3477, 0.0106, 0.6615], ["Sc", 0.6786, 0.6855, 0.6623], ["Sc", 0.0073, 0.3366, 0.6607], ["Sc", 0.4556, 0.3248, 0.8879], ["Sc", 0.8533, 0.0172, 0.7071], ["O", 0.3174, 0.3427, 0.6896], ["O", 0.1686, 0.3282, 0.9602], ["O", 0.1372, 0.809, 0.9608], ["O", 0.9043, 0.8014, 0.7979], ["O", 0.6635, 0.4976, 0.6839], ["O", 0.9925, 0.9912, 0.9603], ["Zn", 0.0281, 0.8447, 0.6573], ["Sc", 0.1713, 0.1614, 0.9355], ["O", 0.6481, 0.8201, 0.6378], ["O", 0.4631, 0.6862, 0.9077], ["O", 0.8703, 0.5202, 0.7573], ["O", 0.8369, 0.1477, 0.9613], ["O", 0.8248, 0.6472, 0.9605], ["Zn", 0.242, 0.5122, 0.8178], ["Sc", 0.1403, 0.6553, 0.9358], ["O", 0.0196, 0.6871, 0.6863], ["O", 0.0407, 0.1861, 0.855], ["O", 0.5217, 0.1649, 0.6856], ["O", 0.8441, 0.1914, 0.6375], ["Sc", 0.1695, 0.8647, 0.7168], ["O", 0.38, 0.251, 0.8487], ["Sc", 0.371, 0.8432, 0.765], ["O", 0.7698, 0.9019, 0.846], ["Sc", 0.5105, 0.8429, 0.6636], ["O", 0.4007, 0.1189, 0.9009], ["O", 0.0088, 0.5123, 0.6396], ["O", 0.2445, 0.8382, 0.8489], ["Sc", 0.43, 0.4301, 0.772], ["O", 0.7899, 0.8787, 0.9038], ["O", 0.6878, 0.3461, 0.6379], ["Sc", 0.986, 0.312, 0.9425], ["Sc", 0.5371, 0.0465, 0.7177], ["Zn", 0.8604, 0.0981, 0.8308], ["O", 0.533, 0.5595, 0.7399], ["Zn", 0.4995, 0.4486, 0.7071], ["Sc", 0.9814, 0.8121, 0.9394], ["O", 0.5691, 0.5366, 0.8653], ["O", 0.8903, 0.3579, 0.9122], ["O", 0.6409, 0.8473, 0.9603], ["O", 0.1, 0.9784, 0.9095], ["Sc", 0.4753, 0.8281, 0.9394], ["Sc", 0.9469, 0.2349, 0.7752], ["Sc", 0.3434, 0.4987, 0.9354], ["Zn", 0.3991, 0.8435, 0.8261], ["Sc", 0.2416, 0.9444, 0.8859], ["O", 0.1713, 0.5048, 0.9123], ["Sc", 0.6087, 0.7544, 0.7256], ["Sc", 0.0795, 0.5758, 0.7724], ["O", 0.339, 0.6729, 0.6397], ["Sc", 0.1404, 0.3146, 0.72], ["O", 0.0233, 0.1869, 0.6865], ["O", 0.0244, 0.3983, 0.7423], ["O", 0.1608, 0.5045, 0.8549], ["O", 0.8531, 0.283, 0.8581], ["O", 0.9782, 0.1415, 0.7405]]}, "definitions": "The barrier for holes is the channel's valence edge less the insulator's, and that for electrons is the insulator's conduction edge less the channel's. By our own rule, the glass's valence edge passes over one filled level for every 20 anions, which in oxides usually puts it 0.2 to 0.7 eV under the highest, and with nitrogen can put it further. Its conduction edge passes over up to as many empty levels that are spread over fewer than ten atoms.", "run_times": ["r²SCAN and HSE06 on the channel's crystal (4 atoms): 11 s on 16 vCPUs (Intel Xeon).", "melt, quench and vibrations of the glass with PET-MAD, 6 runs (108 atoms): 1,320 to 2,812 s each on 4 vCPUs (AMD EPYC, Intel Xeon).", "r²SCAN relaxation of the glass in the DFT code, 6 runs (108 atoms): 147 to 387 s each on 16 vCPUs (AMD EPYC, Intel Xeon).", "levels of the glass in the DFT code, once with HSE06 and twice with dielectric-dependent PBE0, 6 runs (108 atoms): 472 to 803 s each on 16 vCPUs (Intel Xeon).", "melt and quench of the insulator on the channel with PET-MAD, 10 runs (297 atoms): 1,403 to 1,915 s each on 16 vCPUs (AMD EPYC).", "r²SCAN relaxation of the stack in the DFT code, 10 runs (387 atoms): 379 to 889 s each on 16 vCPUs (Intel Xeon)."]}